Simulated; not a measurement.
{"formula": "V6MnAl", "space_group": "Pm-3", "property": "electric field gradients and quadrupole couplings", "method": {"name": "r²SCAN", "program": "dft", "known_error": "In our tests on 74 crystals, none a known magnet or with a U, 83 quadrupole couplings lay typically 10% from the measured ones, but small ones can be far off, and in four salts with nearly degenerate d orbitals Fe's Mössbauer splittings were mostly 1.6 to 3 times too large."}, "notes": ["The gradients are for atoms at rest. Vzz is the tensor's principal value of largest size. A coupling is the size of eQVzz/h, for the isotope's tabulated quadrupole moment Q (Stone, IAEA, INDC(NDS)-0833, 2021).", "The gradients are those of the magnetic state, whose order, uneven filling of the orbitals or slight distortion can give a site a gradient or an asymmetry that the structure's symmetry forbids. Where it makes a site's atoms differ, the largest is given. An NQR line leaves out the hyperfine field of that order, which would split it.", "The remaining notes are on the crystal's structure and ground state.", "r²SCAN can give a metal moments that are too large, or that the real one lacks, and can choose the wrong order."], "structure": {"cell": {"a": 4.74}, "sites": [["V", "6f", 0.2442, 0, 0.5], ["Mn", "1a", 0, 0, 0], ["Al", "1b", 0.5, 0.5, 0.5]], "relaxed_in": "r²SCAN", "starting_structure": "a guess, made by putting other elements into a known structure and scaling its cell"}, "values": {"sites": {"V": {"Vzz_1e21_V_per_m2": 4.26, "asymmetry": 0.57, "Vzz_axis": "along ⟨100⟩ (towards a neighbouring V)", "isotope": "51V", "quadrupole_coupling_size_MHz": 5.35, "highest_NQR_line_MHz": 1.11}, "Mn": {"Vzz_1e21_V_per_m2": 0.0}, "Al": {"Vzz_1e21_V_per_m2": 0.0}}}, "ground_state": {"method": "r²SCAN", "program": "dft", "energy_above_hull_meV_per_atom": 54, "magnetic_order": "ferrimagnetic"}, "notes_on_the_results": {"notes": ["By Löwdin's projections, V's d orbitals hold 4.04 electrons, and dxy + dx²−y² − (dxz + dyz)/2 − dz² is −0.24, with z along the axis of Vzz. These counts move charge from anions to cations, so they compare only between sites with like neighbours, and to about 0.03 electron. A positive imbalance makes Vzz more positive, but uneven p orbitals, which aren't counted, often outweigh it."]}, "run_times": {"this_property": ["r²SCAN single point with electric field gradients, 2 runs (8 atoms, spin-polarised): 27 s (2,000 k-points) and 37 s (3,456 k-points) on 16 vCPUs (AMD EPYC).", "r²SCAN single point (8 atoms, 864 k-points, spin-polarised): 50 s on 4 vCPUs (AMD EPYC).", "Together these used 20 vCPU-minutes."]}}